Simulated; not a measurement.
{"material": "NiBi₂ on AlN(0001)", "family": "contacts to nitride semiconductors", "design": {"semiconductor": "AlN", "face": "(0001)", "contact": "NiBi2"}, "name": "NiBi₂ on AlN(0001)", "semiconductor": "AlN", "semiconductor_face": "(0001)", "contact": "NiBi2", "contact_structure": "relaxed from COD 4003075", "contact_space_group": "C2/m", "spin": "none, so any magnetic order is left out", "terminating_element": null, "segregated_element": null, "method": "Periodic cells of alternating semiconductor and contact, each with two interfaces and its own orientation of the contact, which takes the strain. The learned potential PET-MAD chose each cell's endings and arrangement. Our DFT code then relaxed all but the semiconductor's middle in r²SCAN (PAW, 480 eV). A barrier joins r²SCAN's Fermi level to the bulk's HSE06 band edges through the electrostatic potential in that middle, with spin–orbit coupling in the valence edge. It is the named face's, and the interface energy is the mean of that face's and the opposite one's. The interface energy is against the bulk semiconductor and the strained contact, whose strain energy is the learned potential's, at the chemical potentials given, which are in the middle of any range that is left free, and against the pure element for any added atoms. That with no reservoir has each cell at the potentials that favour it least, of those that the two crystals allow. A relaxation has settled once its forces are under 0.12 eV/Å and the next step promises under 0.03 eV, or once they are under 0.35 eV/Å and two steps have gained under 0.03 eV.", "check_against_measurements": {"summary": "This method failed its comparison with measurements on such contacts. Against published electron barriers of 13 contacts on GaN and AlN, it was 1.16 eV off (root mean square), though studies of n-type and p-type layers differ by more than that among themselves. Within one study, the difference between two contacts was 1.00 eV off, which is worse than the 0.42 eV of predicting none. AlGaN₂, BN, most compounds and interface energies are unchecked. That comparison came before the search was made to favour stoichiometric faces, and a rerun of most of its cases was still worse than predicting none. The calculated gaps of GaN and AlN are 3.15 and 5.61 eV, against a measured 3.43 (Liu et al., MRS Proceedings) and 6.02 (Physical Review B 82, 075208, 2010). So these values are this method's, and aren't known to be a real contact's.", "properties": {}}, "notes": ["on this polar face the barrier is rough, as the potential's slope in the semiconductor's middle is followed in a straight line to the face", "every interface is clean and at 0 K; the search lets the outer 3 to 4 Å of each crystal mix, which for a reactive metal can take up most or all of the contact, as that may be only 11 Å thick", "the search is short and can miss the lowest arrangement, and the barriers have no image lowering or band bending", "the k-mesh is shifted to leave out the zone's centre, so states at a band's very edge aren't sampled; a negative barrier means that the Fermi level lies in the band, and its size is rough", "VASP supplied the band edges' small steps from the k-mesh to the true extrema, and the spin–orbit shift", "in choosing the cells, any more or less N than a stoichiometric face has was priced at whichever end of the semiconductor's range of chemical potentials favours it least", "the search could add or remove outer atoms, so the element that meets the contact needn't be the one that usually ends this face"], "electron_barrier_eV": 2.08, "hole_barrier_eV": 3.52, "hse06_band_gap_eV": 5.61, "interface_energy_J_per_m2": 2.09, "interface_energy_with_no_reservoir_J_per_m2": 2.09, "values_are": "means over the cells", "cells_without_a_result": 0, "barrier_standard_error_eV": 0.14, "barrier_standard_error_is": "from the 0.27 eV by which such a contact's cells usually scatter", "chemical_potentials_against_the_elements_eV": {"Al": -1.63, "N": -1.63, "Ni": 0.02, "Bi": 0.02}, "cells": [{"contact_face": "(100)", "contact_strains_percent": [2.0, -3.2], "area_angstrom2": 66.8, "formula": "Al72Bi36N72Ni13", "electron_barrier_eV": 2.3, "hole_barrier_eV": 3.31, "interface_energy_J_per_m2": 1.9, "rough_electron_barrier_at_the_opposite_face_eV": 3.0, "k_mesh": [6, 2, 1], "largest_force_eV_per_angstrom": 0.089, "relaxation_settled": true, "thickest_mixed_layer_angstrom": 0.0, "contact_atoms": 49, "contact_atoms_over_3.6_angstrom_from_the_semiconductors": 36, "structure_from_the_learned_potential": {"lattice_angstrom": [[0.0, 5.38, 0.0], [-12.424, 0.0, 0.0], [-2.029, -0.036, 42.224]], "species": ["Bi", "Bi", "Bi", "Bi", "Bi", "Bi", "Ni", "N", "N", "N", "N", "N", "N", "N", "N", "Al", "Al", "Al", "Al", "Al", "Al", "Al", "Al", "N", "N", "N", "N", "N", "N", "N", "N", "Al", "Al", "Al", "Al", "Al", "Al", "Al", "Al", "N", "N", "N", "N", "N", "N", "N", "N", "Al", "Al", "Al", "Al", "Al", "Al", "Al", "Al", "N", "N", "N", "N", "N", "N", "N", "N", "Al", "Al", "Al", "Al", "Al", "Al", "Al", "Al", "N", "N", "N", "N", "N", "N", "N", "N", "Al", "Al", "Al", "Al", "Al", "Al", "Al", "Al", "N", "N", "N", "N", "N", "N", "N", "N", "Al", "Al", "Al", "Al", "Al", "Al", "Al", "Al", "N", "N", "N", "N", "N", "N", "N", "N", "Al", "Al", "Al", "Al", "Al", "Al", "Al", "Al", "N", "N", "N", "N", "N", "N", "N", "N", "Al", "Al", "Al", "Al", "Al", "Al", "Al", "Al", "N", "N", "N", "N", "N", "N", "N", "N", "Al", "Al", "Al", "Al", "Al", "Al", "Al", "Al", "Bi", "Bi", "Bi", "Bi", "Bi", "Bi", "Bi", "Bi", "Bi", "Bi", "Bi", "Bi", "Ni", "Ni", "Ni", "Ni", "Ni", "Ni", "Bi", "Bi", "Bi", "Bi", "Bi", "Bi", "Bi", "Bi", "Bi", "Bi", "Bi", "Bi", "Ni", "Ni", "Ni", "Ni", "Ni", "Ni", "Bi", "Bi", "Bi", "Bi", "Bi", "Bi"], "cartesian_positions_angstrom": [[-3.106, 5.368, -12.622], [-4.973, 2.706, -12.577], [-1.238, 2.705, -12.576], [-11.877, 0.0, -12.518], [-6.757, 0.001, -12.52], [-9.322, 2.74, -12.146], [-9.317, 0.028, -12.082], [-3.107, -0.002, -10.318], [-4.7, 2.688, -10.296], [-1.514, 2.687, -10.297], [-12.381, 5.372, -10.258], [-6.258, 5.372, -10.258], [-10.778, 2.683, -10.212], [-7.86, 2.683, -10.212], [-9.319, 0.001, -10.138], [-3.107, 1.803, -9.738], [-1.532, 4.493, -9.717], [-4.682, 4.493, -9.717], [-6.279, 1.796, -9.704], [-12.359, 1.796, -9.703], [-10.842, 4.461, -9.621], [-7.796, 4.461, -9.622], [-9.318, 1.741, -9.496], [-3.106, 1.801, -7.837], [-1.554, 4.489, -7.82], [-4.659, 4.488, -7.82], [-12.418, 1.794, -7.799], [-6.218, 1.795, -7.8], [-10.876, 4.474, -7.731], [-7.76, 4.473, -7.731], [-9.318, 1.778, -7.65], [-1.552, 2.693, -7.205], [-4.66, 2.693, -7.204], [-3.107, 0.006, -7.206], [-0.005, 0.003, -7.177], [-6.207, 0.004, -7.177], [-10.884, 2.686, -7.134], [-7.753, 2.686, -7.135], [-9.318, 5.355, -7.12], [-9.318, -0.014, -5.242], [-10.882, 2.685, -5.252], [-6.203, 5.381, -5.282], [-7.753, 2.686, -5.253], [-3.106, 5.384, -5.304], [-4.655, 2.692, -5.302], [-0.01, 0.002, -5.282], [-1.558, 2.692, -5.302], [-10.879, 4.48, -4.669], [-0.01, 1.792, -4.675], [-7.757, 4.48, -4.669], [-9.318, 1.789, -4.673], [-4.654, 4.484, -4.685], [-6.202, 1.792, -4.675], [-1.558, 4.483, -4.685], [-3.106, 1.795, -4.688], [-10.871, 4.483, -2.781], [0.0, 1.793, -2.781], [-7.765, 4.483, -2.781], [-9.318, 1.793, -2.781], [-4.659, 4.483, -2.781], [-6.212, 1.793, -2.781], [-1.553, 4.483, -2.781], [-3.106, 1.793, -2.781], [-9.318, 0.0, -2.193], [-10.871, 2.69, -2.193], [-6.212, 5.38, -2.193], [-7.765, 2.69, -2.193], [-3.106, 5.38, -2.193], [-4.659, 2.69, -2.193], [0.0, 0.0, -2.193], [-1.553, 2.69, -2.193], [-9.318, 0.0, -0.294], [-10.871, 2.69, -0.294], [-6.212, 5.38, -0.294], [-7.765, 2.69, -0.294], [-3.106, 5.38, -0.294], [-4.659, 2.69, -0.294], [0.0, 0.0, -0.294], [-1.553, 2.69, -0.294], [-10.871, 4.483, 0.294], [0.0, 1.793, 0.294], [-7.765, 4.483, 0.294], [-9.318, 1.793, 0.294], [-4.659, 4.483, 0.294], [-6.212, 1.793, 0.294], [-1.553, 4.483, 0.294], [-3.106, 1.793, 0.294], [-10.871, 4.483, 2.193], [0.0, 1.793, 2.193], [-7.765, 4.483, 2.193], [-9.318, 1.793, 2.193], [-4.659, 4.483, 2.193], [-6.212, 1.793, 2.193], [-1.553, 4.483, 2.193], [-3.106, 1.793, 2.193], [-9.318, 0.0, 2.781], [-10.871, 2.69, 2.781], [-6.212, 5.38, 2.781], [-7.765, 2.69, 2.781], [-3.106, 5.38, 2.781], [-4.659, 2.69, 2.781], [0.0, 0.0, 2.781], [-1.553, 2.69, 2.781], [-9.318, -0.002, 4.702], [-10.864, 2.688, 4.698], [-6.222, 5.38, 4.692], [-7.772, 2.688, 4.698], [-3.105, 5.384, 4.687], [-4.666, 2.691, 4.687], [0.01, 0.001, 4.692], [-1.545, 2.691, 4.687], [-10.866, 4.477, 5.275], [0.009, 1.793, 5.262], [-7.77, 4.477, 5.274], [-9.318, 1.787, 5.283], [-4.666, 4.488, 5.241], [-6.221, 1.793, 5.261], [-1.546, 4.488, 5.242], [-3.106, 1.805, 5.239], [-3.105, 1.822, 7.15], [-4.661, 4.498, 7.148], [-1.549, 4.497, 7.151], [-6.214, 1.794, 7.184], [0.003, 1.793, 7.186], [-7.767, 4.468, 7.202], [-10.868, 4.467, 7.204], [-9.317, 1.78, 7.221], [-3.105, 0.024, 7.668], [-4.663, 2.713, 7.699], [-1.548, 2.711, 7.703], [-6.21, 5.376, 7.731], [-0.0, 5.375, 7.735], [-9.317, 5.359, 7.777], [-7.761, 2.676, 7.775], [-10.873, 2.676, 7.777], [-3.105, 0.069, 9.568], [-4.652, 2.743, 9.626], [-1.562, 2.736, 9.632], [-6.187, 5.365, 9.648], [-0.025, 5.362, 9.654], [-9.317, 5.327, 9.713], [-7.744, 2.648, 9.727], [-10.891, 2.647, 9.729], [-3.11, 1.836, 10.131], [-4.602, 4.529, 10.216], [-1.61, 4.524, 10.218], [-6.148, 1.768, 10.236], [-0.062, 1.766, 10.244], [-9.317, 1.748, 10.274], [-7.727, 4.46, 10.286], [-10.906, 4.459, 10.287], [-3.078, 4.25, 12.834], [-5.124, 1.259, 12.924], [-1.032, 1.262, 12.949], [-7.309, 4.488, 13.09], [-11.286, 4.486, 13.095], [-9.296, 1.413, 13.144], [-9.3, 3.131, 16.117], [-1.024, 3.103, 16.12], [-5.16, 3.099, 16.124], [-11.384, 0.515, 16.885], [-3.093, 0.509, 16.87], [-7.22, 0.514, 16.887], [-11.381, 3.215, 17.914], [-3.093, 3.21, 17.929], [-7.229, 3.216, 17.919], [-9.305, 1.585, 18.31], [-1.03, 1.578, 18.325], [-5.156, 1.578, 18.333], [-9.308, 4.326, 19.272], [-1.024, 4.325, 19.26], [-5.16, 4.323, 19.264], [-11.375, 1.699, 20.123], [-3.09, 1.694, 20.141], [-7.239, 1.697, 20.125], [-11.362, 4.078, 22.636], [-3.054, 4.079, 22.582], [-7.245, 4.082, 22.586], [-0.982, 1.443, 23.459], [-5.15, 1.459, 23.401], [-9.316, 1.445, 23.456], [-1.0, 4.198, 24.428], [-5.151, 4.208, 24.349], [-9.304, 4.198, 24.429], [-11.364, 2.539, 24.85], [-3.068, 2.539, 24.777], [-7.238, 2.539, 24.778], [-11.36, -0.114, 25.938], [-3.081, -0.101, 25.845], [-7.22, -0.101, 25.845], [-1.02, 2.683, 26.618], [-5.154, 2.678, 26.517], [-9.288, 2.681, 26.62]]}, "structure_relaxed_in_r2scan": {"lattice_angstrom": [[0.0, 5.38, 0.0], [-12.424, 0.0, 0.0], [-2.041, 0.028, 42.095]], "species": ["Bi", "Bi", "Bi", "Bi", "Bi", "Bi", "Ni", "N", "N", "N", "N", "N", "N", "N", "N", "Al", "Al", "Al", "Al", "Al", "Al", "Al", "Al", "N", "N", "N", "N", "N", "N", "N", "N", "Al", "Al", "Al", "Al", "Al", "Al", "Al", "Al", "N", "N", "N", "N", "N", "N", "N", "N", "Al", "Al", "Al", "Al", "Al", "Al", "Al", "Al", "N", "N", "N", "N", "N", "N", "N", "N", "Al", "Al", "Al", "Al", "Al", "Al", "Al", "Al", "N", "N", "N", "N", "N", "N", "N", "N", "Al", "Al", "Al", "Al", "Al", "Al", "Al", "Al", "N", "N", "N", "N", "N", "N", "N", "N", "Al", "Al", "Al", "Al", "Al", "Al", "Al", "Al", "N", "N", "N", "N", "N", "N", "N", "N", "Al", "Al", "Al", "Al", "Al", "Al", "Al", "Al", "N", "N", "N", "N", "N", "N", "N", "N", "Al", "Al", "Al", "Al", "Al", "Al", "Al", "Al", "N", "N", "N", "N", "N", "N", "N", "N", "Al", "Al", "Al", "Al", "Al", "Al", "Al", "Al", "Bi", "Bi", "Bi", "Bi", "Bi", "Bi", "Bi", "Bi", "Bi", "Bi", "Bi", "Bi", "Ni", "Ni", "Ni", "Ni", "Ni", "Ni", "Bi", "Bi", "Bi", "Bi", "Bi", "Bi", "Bi", "Bi", "Bi", "Bi", "Bi", "Bi", "Ni", "Ni", "Ni", "Ni", "Ni", "Ni", "Bi", "Bi", "Bi", "Bi", "Bi", "Bi"], "cartesian_positions_angstrom": [[-3.106, 5.373, -12.646], [-5.003, 2.729, -12.572], [-1.209, 2.728, -12.573], [-11.873, 0.012, -12.547], [-6.764, 0.01, -12.547], [-9.319, 2.758, -12.143], [-9.319, 0.04, -12.052], [-3.106, 0.0, -10.308], [-4.703, 2.691, -10.272], [-1.509, 2.691, -10.272], [-12.375, 5.375, -10.243], [-6.261, 5.375, -10.243], [-10.778, 2.687, -10.182], [-7.858, 2.687, -10.183], [-9.318, 0.003, -10.081], [-3.106, 1.806, -9.745], [-1.529, 4.5, -9.723], [-4.684, 4.5, -9.722], [-6.28, 1.796, -9.701], [-12.357, 1.796, -9.701], [-10.844, 4.465, -9.619], [-7.792, 4.465, -9.62], [-9.318, 1.747, -9.491], [-3.106, 1.801, -7.824], [-1.554, 4.491, -7.806], [-4.658, 4.492, -7.806], [-12.419, 1.796, -7.779], [-6.217, 1.795, -7.779], [-10.88, 4.474, -7.71], [-7.756, 4.474, -7.71], [-9.318, 1.78, -7.632], [-1.554, 2.695, -7.211], [-4.659, 2.695, -7.211], [-3.106, 0.008, -7.212], [-0.007, 0.004, -7.18], [-6.206, 0.004, -7.179], [-10.884, 2.687, -7.136], [-7.752, 2.687, -7.136], [-9.318, 5.354, -7.129], [-9.318, -0.013, -5.236], [-10.882, 2.687, -5.242], [-6.202, 5.383, -5.272], [-7.753, 2.687, -5.243], [-3.106, 5.384, -5.297], [-4.654, 2.693, -5.295], [-0.01, 0.003, -5.272], [-1.558, 2.693, -5.295], [-10.879, 4.482, -4.677], [-0.011, 1.793, -4.681], [-7.757, 4.482, -4.677], [-9.318, 1.79, -4.682], [-4.654, 4.484, -4.692], [-6.202, 1.793, -4.681], [-1.558, 4.484, -4.692], [-3.106, 1.795, -4.695], [-10.871, 4.483, -2.781], [0.0, 1.793, -2.781], [-7.765, 4.483, -2.781], [-9.318, 1.793, -2.781], [-4.659, 4.483, -2.781], [-6.212, 1.793, -2.781], [-1.553, 4.483, -2.781], [-3.106, 1.793, -2.781], [-9.318, 0.0, -2.193], [-10.871, 2.69, -2.193], [-6.212, 5.38, -2.193], [-7.765, 2.69, -2.193], [-3.106, 5.38, -2.193], [-4.659, 2.69, -2.193], [0.0, 0.0, -2.193], [-1.553, 2.69, -2.193], [-9.318, 0.0, -0.294], [-10.871, 2.69, -0.294], [-6.212, 5.38, -0.294], [-7.765, 2.69, -0.294], [-3.106, 5.38, -0.294], [-4.659, 2.69, -0.294], [0.0, 0.0, -0.294], [-1.553, 2.69, -0.294], [-10.871, 4.483, 0.294], [0.0, 1.793, 0.294], [-7.765, 4.483, 0.294], [-9.318, 1.793, 0.294], [-4.659, 4.483, 0.294], [-6.212, 1.793, 0.294], [-1.553, 4.483, 0.294], [-3.106, 1.793, 0.294], [-10.871, 4.483, 2.193], [0.0, 1.793, 2.193], [-7.765, 4.483, 2.193], [-9.318, 1.793, 2.193], [-4.659, 4.483, 2.193], [-6.212, 1.793, 2.193], [-1.553, 4.483, 2.193], [-3.106, 1.793, 2.193], [-9.318, 0.0, 2.781], [-10.871, 2.69, 2.781], [-6.212, 5.38, 2.781], [-7.765, 2.69, 2.781], [-3.106, 5.38, 2.781], [-4.659, 2.69, 2.781], [0.0, 0.0, 2.781], [-1.553, 2.69, 2.781], [-9.318, -0.002, 4.693], [-10.865, 2.686, 4.689], [-6.221, 5.38, 4.684], [-7.77, 2.686, 4.689], [-3.106, 5.384, 4.677], [-4.665, 2.691, 4.677], [0.009, -0.0, 4.684], [-1.546, 2.691, 4.678], [-10.866, 4.476, 5.283], [0.007, 1.792, 5.271], [-7.77, 4.476, 5.282], [-9.318, 1.788, 5.291], [-4.664, 4.488, 5.251], [-6.218, 1.793, 5.27], [-1.548, 4.487, 5.252], [-3.106, 1.803, 5.248], [-3.106, 1.82, 7.14], [-4.659, 4.496, 7.143], [-1.552, 4.495, 7.145], [-6.214, 1.791, 7.176], [0.002, 1.79, 7.177], [-7.766, 4.464, 7.193], [-10.869, 4.464, 7.194], [-9.318, 1.775, 7.209], [-3.106, 0.027, 7.698], [-4.66, 2.71, 7.728], [-1.552, 2.708, 7.73], [-6.209, 5.373, 7.756], [-0.002, 5.372, 7.758], [-9.318, 5.354, 7.8], [-7.762, 2.672, 7.801], [-10.874, 2.671, 7.802], [-3.106, 0.081, 9.581], [-4.652, 2.739, 9.631], [-1.561, 2.733, 9.633], [-6.19, 5.357, 9.654], [-0.022, 5.353, 9.658], [-9.317, 5.316, 9.712], [-7.744, 2.638, 9.73], [-10.89, 2.636, 9.732], [-3.109, 1.844, 10.209], [-4.596, 4.525, 10.237], [-1.617, 4.52, 10.238], [-6.143, 1.762, 10.27], [-0.068, 1.759, 10.273], [-9.316, 1.734, 10.313], [-7.727, 4.45, 10.312], [-10.906, 4.448, 10.314], [-3.085, 4.185, 12.837], [-5.13, 1.241, 12.913], [-1.046, 1.245, 12.926], [-7.33, 4.458, 13.111], [-11.275, 4.46, 13.116], [-9.302, 1.404, 13.143], [-9.302, 3.103, 16.134], [-1.017, 3.072, 16.126], [-5.161, 3.07, 16.123], [-11.379, 0.484, 16.906], [-3.089, 0.489, 16.886], [-7.224, 0.483, 16.898], [-11.377, 3.172, 17.91], [-3.09, 3.17, 17.898], [-7.227, 3.172, 17.903], [-9.302, 1.586, 18.339], [-1.021, 1.586, 18.35], [-5.159, 1.586, 18.345], [-9.301, 4.313, 19.272], [-1.026, 4.316, 19.252], [-5.157, 4.314, 19.251], [-11.371, 1.703, 20.146], [-3.094, 1.706, 20.149], [-7.229, 1.704, 20.141], [-11.367, 4.086, 22.596], [-3.062, 4.081, 22.55], [-7.241, 4.083, 22.552], [-0.99, 1.466, 23.48], [-5.153, 1.471, 23.43], [-9.314, 1.468, 23.478], [-1.0, 4.205, 24.392], [-5.152, 4.207, 24.329], [-9.307, 4.206, 24.388], [-11.365, 2.62, 24.852], [-3.07, 2.607, 24.78], [-7.237, 2.608, 24.78], [-11.365, -0.079, 25.921], [-3.081, -0.082, 25.823], [-7.223, -0.08, 25.82], [-1.02, 2.739, 26.607], [-5.153, 2.733, 26.526], [-9.287, 2.746, 26.607]]}}, {"contact_face": "(201)", "contact_strains_percent": [1.9, -2.1], "area_angstrom2": 75.2, "formula": "Al81Bi31N81Ni19", "electron_barrier_eV": 1.9, "hole_barrier_eV": 3.71, "interface_energy_J_per_m2": 2.14, "rough_electron_barrier_at_the_opposite_face_eV": 3.82, "k_mesh": [4, 4, 1], "largest_force_eV_per_angstrom": 0.037, "relaxation_settled": true, "thickest_mixed_layer_angstrom": 0.0, "contact_atoms": 50, "contact_atoms_over_3.6_angstrom_from_the_semiconductors": 32, "structure_from_the_learned_potential": {"lattice_angstrom": [[-1.553, 8.069, 0.0], [-9.318, 0.0, 0.0], [-4.976, 1.465, 38.323]], "species": ["Bi", "Bi", "Ni", "Ni", "Bi", "Bi", "Bi", "Bi", "Bi", "Ni", "Ni", "Ni", "Ni", "N", "N", "N", "N", "N", "N", "N", "N", "N", "Al", "Al", "Al", "Al", "Al", "Al", "Al", "Al", "Al", "N", "N", "N", "N", "N", "N", "N", "N", "N", "Al", "Al", "Al", "Al", "Al", "Al", "Al", "Al", "Al", "N", "N", "N", "N", "N", "N", "N", "N", "N", "Al", "Al", "Al", "Al", "Al", "Al", "Al", "Al", "Al", "N", "N", "N", "N", "N", "N", "N", "N", "N", "Al", "Al", "Al", "Al", "Al", "Al", "Al", "Al", "Al", "N", "N", "N", "N", "N", "N", "N", "N", "N", "Al", "Al", "Al", "Al", "Al", "Al", "Al", "Al", "Al", "N", "N", "N", "N", "N", "N", "N", "N", "N", "Al", "Al", "Al", "Al", "Al", "Al", "Al", "Al", "Al", "N", "N", "N", "N", "N", "N", "N", "N", "N", "Al", "Al", "Al", "Al", "Al", "Al", "Al", "Al", "Al", "N", "N", "N", "N", "N", "N", "N", "N", "N", "Al", "Al", "Al", "Al", "Al", "Al", "Al", "Al", "Al", "N", "N", "N", "N", "N", "N", "N", "N", "N", "Al", "Al", "Al", "Al", "Al", "Al", "Al", "Al", "Al", "Bi", "Ni", "Bi", "Ni", "Bi", "Ni", "Bi", "Bi", "Bi", "Ni", "Ni", "Bi", "Bi", "Bi", "Bi", "Ni", "Ni", "Bi", "Bi", "Bi", "Bi", "Ni", "Ni", "Bi", "Bi", "Bi", "Bi", "Ni", "Ni", "Bi", "Bi", "Bi", "Bi", "Ni", "Ni", "Bi", "Bi"], "cartesian_positions_angstrom": [[-2.254, 3.138, -14.655], [-2.559, 8.237, -14.366], [-3.542, 0.686, -14.412], [-4.689, 4.406, -14.039], [-6.102, 6.288, -12.748], [-4.684, 2.228, -12.485], [-9.282, 5.888, -12.487], [-8.127, 2.267, -12.447], [-3.038, 5.676, -12.417], [-6.43, 0.16, -12.224], [-1.548, 2.121, -12.184], [-1.614, 8.049, -12.014], [-4.335, 8.116, -12.131], [-6.22, 0.015, -10.261], [-1.552, 2.664, -10.312], [-6.205, 5.405, -10.275], [-9.313, 5.399, -10.265], [-7.79, 2.68, -10.218], [-4.665, 2.677, -10.182], [-1.548, 8.05, -10.119], [-4.64, 8.056, -10.219], [-3.109, 5.363, -10.184], [-7.735, 4.5, -9.719], [-6.226, 1.778, -9.646], [-1.537, 4.441, -9.704], [-4.699, 4.482, -9.683], [-3.092, 1.783, -9.668], [-6.217, 7.182, -9.684], [-9.298, 7.196, -9.633], [-9.349, 1.781, -9.629], [-3.11, 7.178, -9.608], [-7.765, 4.483, -7.799], [-1.544, 4.47, -7.795], [-6.222, 1.792, -7.752], [-4.663, 4.482, -7.773], [-6.215, 7.184, -7.768], [-3.099, 1.793, -7.76], [-9.308, 7.167, -7.739], [-9.325, 1.798, -7.738], [-3.11, 7.164, -7.724], [-6.216, 5.385, -7.192], [-9.313, 5.371, -7.18], [-7.768, 2.699, -7.173], [-4.66, 2.689, -7.183], [-3.104, 5.364, -7.178], [-3.111, 0.0, -7.164], [-6.208, 0.0, -7.159], [-1.557, 2.69, -7.16], [-10.868, 8.066, -7.163], [-7.764, 8.069, -5.263], [-7.765, 2.694, -5.272], [-9.319, 5.373, -5.277], [-4.661, 8.069, -5.266], [-4.659, 2.689, -5.278], [-6.213, 5.379, -5.283], [0.001, -0.001, -5.265], [-1.556, 2.691, -5.265], [-3.104, 5.372, -5.276], [-9.318, 7.169, -4.682], [-9.317, 1.793, -4.681], [-1.553, 4.481, -4.677], [-6.212, 7.17, -4.68], [-6.212, 1.795, -4.682], [-7.764, 4.484, -4.682], [-3.106, 7.169, -4.685], [-3.109, 1.792, -4.68], [-4.661, 4.481, -4.686], [-9.318, 7.173, -2.781], [-9.318, 1.793, -2.781], [-1.553, 4.483, -2.781], [-6.212, 7.173, -2.781], [-6.212, 1.793, -2.781], [-7.765, 4.483, -2.781], [-3.106, 7.173, -2.781], [-3.106, 1.793, -2.781], [-4.659, 4.483, -2.781], [-7.765, 8.069, -2.193], [-7.765, 2.69, -2.193], [-9.318, 5.38, -2.193], [-4.659, 8.069, -2.193], [-4.659, 2.69, -2.193], [-6.212, 5.38, -2.193], [0.0, 0.0, -2.193], [-1.553, 2.69, -2.193], [-3.106, 5.38, -2.193], [-7.765, 8.069, -0.294], [-7.765, 2.69, -0.294], [-9.318, 5.38, -0.294], [-4.659, 8.069, -0.294], [-4.659, 2.69, -0.294], [-6.212, 5.38, -0.294], [0.0, 0.0, -0.294], [-1.553, 2.69, -0.294], [-3.106, 5.38, -0.294], [-9.318, 7.173, 0.294], [-9.318, 1.793, 0.294], [-1.553, 4.483, 0.294], [-6.212, 7.173, 0.294], [-6.212, 1.793, 0.294], [-7.765, 4.483, 0.294], [-3.106, 7.173, 0.294], [-3.106, 1.793, 0.294], [-4.659, 4.483, 0.294], [-9.318, 7.173, 2.193], [-9.318, 1.793, 2.193], [-1.553, 4.483, 2.193], [-6.212, 7.173, 2.193], [-6.212, 1.793, 2.193], [-7.765, 4.483, 2.193], [-3.106, 7.173, 2.193], [-3.106, 1.793, 2.193], [-4.659, 4.483, 2.193], [-7.765, 8.069, 2.781], [-7.765, 2.69, 2.781], [-9.318, 5.38, 2.781], [-4.659, 8.069, 2.781], [-4.659, 2.69, 2.781], [-6.212, 5.38, 2.781], [0.0, 0.0, 2.781], [-1.553, 2.69, 2.781], [-3.106, 5.38, 2.781], [-7.762, 8.068, 4.698], [-7.76, 2.689, 4.706], [-9.314, 5.379, 4.695], [-4.664, 8.071, 4.685], [-4.661, 2.693, 4.695], [-6.208, 5.381, 4.694], [0.002, 0.001, 4.704], [-1.555, 2.688, 4.698], [-3.111, 5.38, 4.689], [-9.311, 7.171, 5.257], [-9.318, 1.797, 5.255], [-1.558, 4.489, 5.245], [-6.207, 7.171, 5.263], [-6.203, 1.789, 5.262], [-7.756, 4.489, 5.256], [-3.119, 7.174, 5.249], [-3.115, 1.788, 5.255], [-4.66, 4.484, 5.268], [-1.562, 4.492, 7.155], [-3.125, 7.182, 7.157], [-6.206, 7.17, 7.182], [-3.124, 1.79, 7.172], [-9.313, 1.804, 7.196], [-7.746, 4.49, 7.184], [-9.306, 7.164, 7.192], [-4.659, 4.486, 7.197], [-6.197, 1.781, 7.202], [-1.567, 8.053, 7.676], [-7.741, 2.7, 7.694], [-1.584, 2.703, 7.689], [-9.322, 5.356, 7.708], [-4.652, 2.7, 7.754], [-3.105, 5.4, 7.736], [-6.199, 5.396, 7.766], [-7.744, 8.052, 7.743], [-4.668, 8.075, 7.764], [-0.013, -0.008, 9.592], [-1.59, 2.683, 9.6], [-9.327, 5.325, 9.641], [-3.094, 5.426, 9.644], [-7.736, 2.698, 9.659], [-3.132, 0.028, 9.689], [-6.203, 5.397, 9.712], [-4.673, 2.713, 9.722], [-7.762, 8.036, 9.708], [-9.328, 1.794, 9.976], [-9.352, 7.136, 10.094], [-7.757, 4.493, 10.187], [-6.21, 1.767, 10.174], [-4.619, 4.528, 10.264], [-3.112, 1.815, 10.297], [-1.594, 4.451, 10.265], [-3.134, 7.215, 10.29], [-6.184, 7.177, 10.421], [-10.531, 6.384, 12.593], [-2.138, 3.918, 12.629], [-9.672, 2.026, 12.679], [-3.397, 7.774, 12.764], [-4.331, 5.294, 13.066], [-5.937, 7.304, 12.92], [-3.475, 1.698, 13.235], [-7.464, 4.931, 13.182], [-6.568, 0.749, 13.221], [-9.009, 6.606, 14.722], [-8.196, 2.544, 14.768], [-0.238, 0.164, 15.343], [-0.99, 4.226, 15.224], [-5.612, 3.127, 15.888], [-6.35, 7.106, 15.937], [-6.913, 0.714, 16.054], [-7.733, 4.776, 16.028], [-8.578, 2.533, 17.436], [-9.319, 6.513, 17.456], [-2.686, 1.637, 17.308], [-3.43, 5.632, 17.419], [-4.449, 3.372, 18.445], [-5.176, 7.395, 18.516], [-5.735, 0.996, 18.708], [-6.462, 5.068, 18.836], [-1.722, 3.833, 20.013], [-1.052, -0.122, 19.986], [-3.17, 1.542, 19.85], [-3.86, 5.567, 20.034], [-4.734, 3.256, 21.142], [-5.484, 7.432, 21.245], [-8.288, 2.162, 21.318], [-8.958, 6.513, 21.723], [-9.782, 4.012, 22.541], [-9.281, -0.028, 22.677], [-1.853, 1.761, 23.345], [-2.661, 5.6, 22.78]]}, "structure_relaxed_in_r2scan": {"lattice_angstrom": [[-1.553, 8.069, 0.0], [-9.318, 0.0, 0.0], [-4.866, 1.393, 38.257]], "species": ["Bi", "Bi", "Ni", "Ni", "Bi", "Bi", "Bi", "Bi", "Bi", "Ni", "Ni", "Ni", "Ni", "N", "N", "N", "N", "N", "N", "N", "N", "N", "Al", "Al", "Al", "Al", "Al", "Al", "Al", "Al", "Al", "N", "N", "N", "N", "N", "N", "N", "N", "N", "Al", "Al", "Al", "Al", "Al", "Al", "Al", "Al", "Al", "N", "N", "N", "N", "N", "N", "N", "N", "N", "Al", "Al", "Al", "Al", "Al", "Al", "Al", "Al", "Al", "N", "N", "N", "N", "N", "N", "N", "N", "N", "Al", "Al", "Al", "Al", "Al", "Al", "Al", "Al", "Al", "N", "N", "N", "N", "N", "N", "N", "N", "N", "Al", "Al", "Al", "Al", "Al", "Al", "Al", "Al", "Al", "N", "N", "N", "N", "N", "N", "N", "N", "N", "Al", "Al", "Al", "Al", "Al", "Al", "Al", "Al", "Al", "N", "N", "N", "N", "N", "N", "N", "N", "N", "Al", "Al", "Al", "Al", "Al", "Al", "Al", "Al", "Al", "N", "N", "N", "N", "N", "N", "N", "N", "N", "Al", "Al", "Al", "Al", "Al", "Al", "Al", "Al", "Al", "N", "N", "N", "N", "N", "N", "N", "N", "N", "Al", "Al", "Al", "Al", "Al", "Al", "Al", "Al", "Al", "Bi", "Ni", "Bi", "Ni", "Bi", "Ni", "Bi", "Bi", "Bi", "Ni", "Ni", "Bi", "Bi", "Bi", "Bi", "Ni", "Ni", "Bi", "Bi", "Bi", "Bi", "Ni", "Ni", "Bi", "Bi", "Bi", "Bi", "Ni", "Ni", "Bi", "Bi", "Bi", "Bi", "Ni", "Ni", "Bi", "Bi"], "cartesian_positions_angstrom": [[-2.29, 3.193, -14.677], [-2.604, 8.306, -14.3], [-3.619, 0.754, -14.434], [-4.652, 4.462, -14.028], [-6.08, 6.526, -12.945], [-4.714, 2.282, -12.472], [-9.244, 5.865, -12.455], [-8.136, 2.311, -12.422], [-3.022, 5.697, -12.369], [-6.499, 0.173, -12.207], [-1.485, 2.173, -12.215], [-1.531, 8.006, -12.013], [-4.245, 8.154, -12.112], [-6.221, 0.019, -10.227], [-1.551, 2.672, -10.299], [-6.209, 5.402, -10.227], [-9.309, 5.404, -10.241], [-7.795, 2.686, -10.197], [-4.667, 2.682, -10.189], [-1.542, 8.053, -10.085], [-4.636, 8.069, -10.202], [-3.107, 5.369, -10.168], [-7.726, 4.507, -9.704], [-6.228, 1.779, -9.645], [-1.534, 4.445, -9.694], [-4.709, 4.493, -9.681], [-3.092, 1.79, -9.676], [-6.214, 7.175, -9.699], [-9.293, 7.199, -9.617], [-9.35, 1.784, -9.625], [-3.11, 7.187, -9.603], [-7.772, 4.481, -7.774], [-1.542, 4.473, -7.779], [-6.22, 1.796, -7.741], [-4.656, 4.48, -7.759], [-6.21, 7.188, -7.758], [-3.1, 1.798, -7.756], [-9.305, 7.165, -7.718], [-9.326, 1.799, -7.726], [-3.109, 7.163, -7.711], [-6.214, 5.388, -7.205], [-9.312, 5.371, -7.17], [-7.768, 2.699, -7.17], [-4.658, 2.692, -7.181], [-3.104, 5.366, -7.176], [-3.111, 0.004, -7.17], [-6.202, 0.001, -7.164], [-1.558, 2.69, -7.16], [-10.867, 8.066, -7.166], [-7.762, 8.071, -5.258], [-7.765, 2.692, -5.263], [-9.319, 5.374, -5.264], [-4.66, 8.071, -5.262], [-4.659, 2.689, -5.27], [-6.212, 5.381, -5.28], [0.002, -0.0, -5.259], [-1.555, 2.692, -5.259], [-3.103, 5.373, -5.268], [-9.316, 7.171, -4.689], [-9.317, 1.793, -4.687], [-1.553, 4.482, -4.681], [-6.211, 7.171, -4.689], [-6.211, 1.794, -4.688], [-7.761, 4.484, -4.688], [-3.106, 7.171, -4.692], [-3.108, 1.793, -4.685], [-4.662, 4.482, -4.693], [-9.318, 7.173, -2.781], [-9.318, 1.793, -2.781], [-1.553, 4.483, -2.781], [-6.212, 7.173, -2.781], [-6.212, 1.793, -2.781], [-7.765, 4.483, -2.781], [-3.106, 7.173, -2.781], [-3.106, 1.793, -2.781], [-4.659, 4.483, -2.781], [-7.765, 8.069, -2.193], [-7.765, 2.69, -2.193], [-9.318, 5.38, -2.193], [-4.659, 8.069, -2.193], [-4.659, 2.69, -2.193], [-6.212, 5.38, -2.193], [0.0, 0.0, -2.193], [-1.553, 2.69, -2.193], [-3.106, 5.38, -2.193], [-7.765, 8.069, -0.294], [-7.765, 2.69, -0.294], [-9.318, 5.38, -0.294], [-4.659, 8.069, -0.294], [-4.659, 2.69, -0.294], [-6.212, 5.38, -0.294], [0.0, 0.0, -0.294], [-1.553, 2.69, -0.294], [-3.106, 5.38, -0.294], [-9.318, 7.173, 0.294], [-9.318, 1.793, 0.294], [-1.553, 4.483, 0.294], [-6.212, 7.173, 0.294], [-6.212, 1.793, 0.294], [-7.765, 4.483, 0.294], [-3.106, 7.173, 0.294], [-3.106, 1.793, 0.294], [-4.659, 4.483, 0.294], [-9.318, 7.173, 2.193], [-9.318, 1.793, 2.193], [-1.553, 4.483, 2.193], [-6.212, 7.173, 2.193], [-6.212, 1.793, 2.193], [-7.765, 4.483, 2.193], [-3.106, 7.173, 2.193], [-3.106, 1.793, 2.193], [-4.659, 4.483, 2.193], [-7.765, 8.069, 2.781], [-7.765, 2.69, 2.781], [-9.318, 5.38, 2.781], [-4.659, 8.069, 2.781], [-4.659, 2.69, 2.781], [-6.212, 5.38, 2.781], [0.0, 0.0, 2.781], [-1.553, 2.69, 2.781], [-3.106, 5.38, 2.781], [-7.765, 8.067, 4.69], [-7.762, 2.688, 4.695], [-9.318, 5.377, 4.688], [-4.665, 8.071, 4.682], [-4.664, 2.692, 4.688], [-6.211, 5.378, 4.687], [-0.0, -0.002, 4.694], [-1.557, 2.686, 4.69], [-3.112, 5.378, 4.685], [-9.315, 7.168, 5.267], [-9.319, 1.795, 5.262], [-1.559, 4.484, 5.257], [-6.212, 7.169, 5.268], [-6.207, 1.788, 5.272], [-7.761, 4.485, 5.265], [-3.117, 7.171, 5.258], [-3.118, 1.791, 5.265], [-4.662, 4.482, 5.278], [-1.565, 4.484, 7.157], [-3.123, 7.176, 7.155], [-6.214, 7.166, 7.172], [-3.129, 1.791, 7.17], [-9.319, 1.8, 7.179], [-7.756, 4.484, 7.175], [-9.314, 7.159, 7.182], [-4.663, 4.48, 7.193], [-6.205, 1.781, 7.191], [-1.567, 8.056, 7.709], [-7.75, 2.694, 7.728], [-1.582, 2.694, 7.723], [-9.326, 5.354, 7.741], [-4.662, 2.694, 7.788], [-3.107, 5.392, 7.76], [-6.208, 5.388, 7.781], [-7.753, 8.051, 7.766], [-4.672, 8.069, 7.766], [-0.011, -0.003, 9.604], [-1.587, 2.676, 9.617], [-9.329, 5.327, 9.653], [-3.097, 5.415, 9.654], [-7.746, 2.694, 9.654], [-3.133, 0.015, 9.662], [-6.216, 5.39, 9.699], [-4.684, 2.703, 9.732], [-7.766, 8.034, 9.695], [-9.327, 1.791, 10.064], [-9.352, 7.14, 10.156], [-7.762, 4.486, 10.234], [-6.23, 1.759, 10.246], [-4.635, 4.526, 10.299], [-3.117, 1.791, 10.312], [-1.595, 4.448, 10.307], [-3.133, 7.213, 10.305], [-6.188, 7.174, 10.408], [-10.49, 6.454, 12.644], [-2.182, 3.981, 12.648], [-9.668, 2.139, 12.733], [-3.404, 7.835, 12.672], [-4.349, 5.336, 13.037], [-5.951, 7.33, 12.85], [-3.476, 1.725, 13.219], [-7.405, 4.882, 13.174], [-6.525, 0.854, 13.142], [-8.909, 6.64, 14.731], [-8.104, 2.598, 14.762], [-0.164, 0.209, 15.357], [-0.952, 4.276, 15.251], [-5.637, 3.135, 15.942], [-6.377, 7.16, 15.966], [-6.967, 0.741, 16.171], [-7.777, 4.79, 16.109], [-8.621, 2.564, 17.48], [-9.335, 6.534, 17.496], [-2.69, 1.645, 17.269], [-3.444, 5.656, 17.336], [-4.396, 3.398, 18.49], [-5.15, 7.408, 18.519], [-5.731, 1.008, 18.733], [-6.474, 5.071, 18.817], [-1.722, 3.859, 19.961], [-1.033, -0.139, 19.941], [-3.188, 1.533, 19.818], [-3.903, 5.56, 19.923], [-4.696, 3.285, 21.177], [-5.414, 7.399, 21.244], [-8.213, 2.205, 21.246], [-8.908, 6.518, 21.632], [-9.661, 4.052, 22.465], [-9.215, 0.007, 22.564], [-1.808, 1.791, 23.256], [-2.512, 5.601, 22.79]]}}, {"contact_face": "(110)", "contact_strains_percent": [4.3, -3.6], "area_angstrom2": 75.2, "formula": "Al81Bi31N81Ni17", "electron_barrier_eV": 2.08, "hole_barrier_eV": 3.52, "interface_energy_J_per_m2": 2.15, "rough_electron_barrier_at_the_opposite_face_eV": 3.41, "k_mesh": [6, 2, 1], "largest_force_eV_per_angstrom": 0.024, "relaxation_settled": true, "thickest_mixed_layer_angstrom": 0.0, "contact_atoms": 48, "contact_atoms_over_3.6_angstrom_from_the_semiconductors": 31, "structure_from_the_learned_potential": {"lattice_angstrom": [[0.0, 5.38, 0.0], [-13.977, -2.69, 0.0], [-4.812, 0.4, 38.482]], "species": ["Bi", "Bi", "Ni", "Bi", "Bi", "Bi", "Bi", "Bi", "Ni", "Ni", "Ni", "Ni", "N", "N", "N", "N", "N", "N", "N", "N", "N", "Al", "Al", "Al", "Al", "Al", "Al", "Al", "Al", "Al", "N", "N", "N", "N", "N", "N", "N", "N", "N", "Al", "Al", "Al", "Al", "Al", "Al", "Al", "Al", "Al", "N", "N", "N", "N", "N", "N", "N", "N", "N", "Al", "Al", "Al", "Al", "Al", "Al", "Al", "Al", "Al", "N", "N", "N", "N", "N", "N", "N", "N", "N", "Al", "Al", "Al", "Al", "Al", "Al", "Al", "Al", "Al", "N", "N", "N", "N", "N", "N", "N", "N", "N", "Al", "Al", "Al", "Al", "Al", "Al", "Al", "Al", "Al", "N", "N", "N", "N", "N", "N", "N", "N", "N", "Al", "Al", "Al", "Al", "Al", "Al", "Al", "Al", "Al", "N", "N", "N", "N", "N", "N", "N", "N", "N", "Al", "Al", "Al", "Al", "Al", "Al", "Al", "Al", "Al", "N", "N", "N", "N", "N", "N", "N", "N", "N", "Al", "Al", "Al", "Al", "Al", "Al", "Al", "Al", "Al", "N", "N", "N", "N", "N", "N", "N", "N", "N", "Al", "Al", "Al", "Al", "Al", "Al", "Al", "Al", "Al", "Ni", "Bi", "Bi", "Ni", "Bi", "Bi", "Bi", "Bi", "Ni", "Ni", "Bi", "Bi", "Bi", "Bi", "Ni", "Ni", "Bi", "Bi", "Bi", "Bi", "Ni", "Ni", "Bi", "Bi", "Bi", "Bi", "Ni", "Ni", "Bi", "Bi", "Bi", "Bi", "Ni", "Ni", "Bi", "Bi"], "cartesian_positions_angstrom": [[-7.345, 3.066, -14.752], [-0.25, 4.278, -14.387], [-1.085, 1.522, -14.229], [-10.244, 2.414, -12.514], [-12.623, -0.444, -12.475], [-4.701, 2.724, -12.468], [-6.816, 0.171, -12.423], [-2.854, 0.002, -12.416], [-9.394, -0.221, -12.246], [-7.654, 2.814, -12.167], [-0.31, 0.254, -12.128], [-1.328, 2.829, -12.181], [-9.323, -0.037, -10.291], [-7.751, 2.678, -10.232], [-10.832, 2.641, -10.262], [-13.975, -2.681, -10.251], [-12.43, -0.036, -10.23], [-1.56, 2.716, -10.258], [-6.246, 0.016, -10.208], [-4.662, 2.711, -10.211], [-3.113, 0.028, -10.153], [-12.422, 1.785, -9.73], [-10.853, -0.933, -9.697], [-9.286, 1.745, -9.666], [-7.797, -0.927, -9.654], [-0.032, 1.79, -9.663], [-6.227, 1.809, -9.633], [-4.679, -0.867, -9.645], [-3.084, 1.832, -9.644], [-1.532, 4.482, -9.654], [-12.421, 1.787, -7.808], [-10.869, -0.911, -7.79], [-9.31, 1.773, -7.767], [-7.771, -0.904, -7.756], [-0.008, 1.794, -7.763], [-6.207, 1.797, -7.747], [-4.669, -0.889, -7.759], [-3.106, 1.812, -7.753], [-1.55, 4.486, -7.754], [-10.871, 2.676, -7.193], [-12.421, -0.003, -7.195], [-9.325, -0.014, -7.167], [-13.967, 2.688, -7.181], [-3.104, 0.009, -7.174], [-7.77, 2.684, -7.162], [-6.223, 0.001, -7.161], [-4.659, 2.698, -7.154], [-1.548, 2.697, -7.158], [-12.421, -0.001, -5.287], [-9.322, -0.005, -5.271], [-10.872, 2.685, -5.286], [-6.215, -0.002, -5.268], [-7.767, 2.687, -5.268], [-3.106, 0.002, -5.274], [-4.66, 2.692, -5.265], [0.005, -0.001, -5.278], [-1.552, 2.69, -5.265], [0.004, 1.792, -4.684], [-10.874, -0.902, -4.684], [-12.422, 1.79, -4.684], [-7.768, -0.899, -4.677], [-9.322, 1.79, -4.681], [-4.659, 4.486, -4.677], [-6.214, 1.792, -4.676], [-1.55, 4.486, -4.681], [-3.105, 1.794, -4.677], [0.0, 1.793, -2.781], [-10.871, -0.897, -2.781], [-12.424, 1.793, -2.781], [-7.765, -0.897, -2.781], [-9.318, 1.793, -2.781], [-4.659, 4.483, -2.781], [-6.212, 1.793, -2.781], [-1.553, 4.483, -2.781], [-3.106, 1.793, -2.781], [-12.424, 0.0, -2.193], [-9.318, 0.0, -2.193], [-10.871, 2.69, -2.193], [-6.212, 0.0, -2.193], [-7.765, 2.69, -2.193], [-3.106, 0.0, -2.193], [-4.659, 2.69, -2.193], [0.0, 0.0, -2.193], [-1.553, 2.69, -2.193], [-12.424, 0.0, -0.294], [-9.318, 0.0, -0.294], [-10.871, 2.69, -0.294], [-6.212, 0.0, -0.294], [-7.765, 2.69, -0.294], [-3.106, 0.0, -0.294], [-4.659, 2.69, -0.294], [0.0, 0.0, -0.294], [-1.553, 2.69, -0.294], [0.0, 1.793, 0.294], [-10.871, -0.897, 0.294], [-12.424, 1.793, 0.294], [-7.765, -0.897, 0.294], [-9.318, 1.793, 0.294], [-4.659, 4.483, 0.294], [-6.212, 1.793, 0.294], [-1.553, 4.483, 0.294], [-3.106, 1.793, 0.294], [0.0, 1.793, 2.193], [-10.871, -0.897, 2.193], [-12.424, 1.793, 2.193], [-7.765, -0.897, 2.193], [-9.318, 1.793, 2.193], [-4.659, 4.483, 2.193], [-6.212, 1.793, 2.193], [-1.553, 4.483, 2.193], [-3.106, 1.793, 2.193], [-12.424, 0.0, 2.781], [-9.318, 0.0, 2.781], [-10.871, 2.69, 2.781], [-6.212, 0.0, 2.781], [-7.765, 2.69, 2.781], [-3.106, 0.0, 2.781], [-4.659, 2.69, 2.781], [0.0, 0.0, 2.781], [-1.553, 2.69, 2.781], [-12.427, 0.005, 4.692], [-9.312, 0.0, 4.692], [-10.871, 2.692, 4.678], [-6.21, -0.003, 4.702], [-7.76, 2.691, 4.693], [-3.106, -0.003, 4.702], [-4.66, 2.686, 4.695], [-0.002, 0.002, 4.686], [-1.559, 2.691, 4.697], [-0.002, 1.792, 5.254], [-10.87, -0.898, 5.247], [-12.421, 1.804, 5.255], [-7.765, -0.9, 5.269], [-9.322, 1.799, 5.249], [-4.66, 4.475, 5.265], [-6.213, 1.792, 5.266], [-1.545, 4.486, 5.262], [-3.11, 1.792, 5.264], [-10.87, -0.892, 7.152], [-9.327, 1.806, 7.152], [-12.417, 1.815, 7.169], [-0.007, 1.794, 7.169], [-3.113, 1.786, 7.194], [-1.533, 4.489, 7.191], [-4.657, 4.465, 7.196], [-6.213, 1.787, 7.193], [-7.763, -0.903, 7.206], [-12.421, 0.015, 7.688], [-3.099, -0.016, 7.722], [-9.335, 0.024, 7.703], [-1.553, 2.691, 7.72], [-6.204, -0.002, 7.736], [-7.783, 2.665, 7.744], [-10.864, 2.708, 7.751], [-4.666, 2.673, 7.762], [-13.953, -2.675, 7.755], [-12.434, 0.026, 9.58], [-9.329, 0.045, 9.611], [-3.096, -0.045, 9.648], [-1.57, 2.696, 9.652], [-6.208, -0.019, 9.685], [-10.863, 2.741, 9.675], [-7.793, 2.663, 9.674], [-4.659, 2.648, 9.724], [-13.934, -2.65, 9.724], [-7.804, -0.906, 10.042], [-3.086, 1.744, 10.196], [-1.504, 4.486, 10.216], [-4.651, 4.456, 10.232], [-10.891, -0.829, 10.216], [-13.96, -0.821, 10.226], [-12.369, 1.772, 10.275], [-6.25, 1.778, 10.31], [-9.376, 1.796, 10.385], [-11.225, 0.498, 12.31], [-1.996, 0.702, 12.777], [-8.823, -0.757, 12.775], [-9.367, 1.899, 12.958], [-13.914, 0.495, 12.928], [-4.9, -0.782, 13.109], [-11.808, -2.141, 13.131], [-6.64, 1.845, 13.124], [-2.95, -0.46, 14.967], [-9.775, -1.862, 14.955], [-10.64, 0.853, 15.27], [-3.661, 2.283, 15.264], [-0.884, 0.678, 16.24], [-7.788, -0.671, 16.256], [-1.808, 3.322, 16.799], [-8.734, 1.93, 16.764], [-3.902, -0.533, 17.451], [-10.815, -1.92, 17.432], [-6.282, 2.163, 17.822], [-13.358, 0.865, 17.932], [-8.373, 3.652, 18.706], [-1.49, 5.032, 18.738], [-9.319, 0.848, 19.107], [-2.361, 2.23, 19.144], [-13.44, -1.883, 20.058], [-6.321, -0.64, 20.104], [-0.363, 3.411, 20.534], [-7.206, 1.986, 20.396], [-2.538, 4.813, 21.342], [-9.313, 3.465, 21.288], [-4.792, 2.124, 21.785], [-12.03, 0.865, 21.909], [-6.882, 3.61, 22.463], [-0.185, 5.167, 22.4], [-7.875, 0.892, 22.751], [-0.866, 2.47, 23.293]]}, "structure_relaxed_in_r2scan": {"lattice_angstrom": [[0.0, 5.38, 0.0], [-13.977, -2.69, 0.0], [-4.852, 0.39, 38.492]], "species": ["Bi", "Bi", "Ni", "Bi", "Bi", "Bi", "Bi", "Bi", "Ni", "Ni", "Ni", "Ni", "N", "N", "N", "N", "N", "N", "N", "N", "N", "Al", "Al", "Al", "Al", "Al", "Al", "Al", "Al", "Al", "N", "N", "N", "N", "N", "N", "N", "N", "N", "Al", "Al", "Al", "Al", "Al", "Al", "Al", "Al", "Al", "N", "N", "N", "N", "N", "N", "N", "N", "N", "Al", "Al", "Al", "Al", "Al", "Al", "Al", "Al", "Al", "N", "N", "N", "N", "N", "N", "N", "N", "N", "Al", "Al", "Al", "Al", "Al", "Al", "Al", "Al", "Al", "N", "N", "N", "N", "N", "N", "N", "N", "N", "Al", "Al", "Al", "Al", "Al", "Al", "Al", "Al", "Al", "N", "N", "N", "N", "N", "N", "N", "N", "N", "Al", "Al", "Al", "Al", "Al", "Al", "Al", "Al", "Al", "N", "N", "N", "N", "N", "N", "N", "N", "N", "Al", "Al", "Al", "Al", "Al", "Al", "Al", "Al", "Al", "N", "N", "N", "N", "N", "N", "N", "N", "N", "Al", "Al", "Al", "Al", "Al", "Al", "Al", "Al", "Al", "N", "N", "N", "N", "N", "N", "N", "N", "N", "Al", "Al", "Al", "Al", "Al", "Al", "Al", "Al", "Al", "Ni", "Bi", "Bi", "Ni", "Bi", "Bi", "Bi", "Bi", "Ni", "Ni", "Bi", "Bi", "Bi", "Bi", "Ni", "Ni", "Bi", "Bi", "Bi", "Bi", "Ni", "Ni", "Bi", "Bi", "Bi", "Bi", "Ni", "Ni", "Bi", "Bi", "Bi", "Bi", "Ni", "Ni", "Bi", "Bi"], "cartesian_positions_angstrom": [[-7.366, 3.088, -14.734], [-0.204, 4.315, -14.422], [-1.031, 1.575, -14.238], [-10.264, 2.465, -12.487], [-12.594, -0.436, -12.459], [-4.727, 2.737, -12.458], [-6.833, 0.172, -12.422], [-2.824, -0.008, -12.423], [-9.433, -0.199, -12.227], [-7.676, 2.791, -12.146], [-0.276, 0.223, -12.126], [-1.28, 2.855, -12.179], [-9.331, -0.027, -10.247], [-7.756, 2.682, -10.19], [-10.832, 2.647, -10.234], [-13.971, -2.68, -10.219], [-12.428, -0.038, -10.208], [-1.551, 2.718, -10.232], [-6.254, 0.02, -10.198], [-4.659, 2.709, -10.203], [-3.11, 0.026, -10.156], [-12.421, 1.785, -9.72], [-10.854, -0.928, -9.68], [-9.29, 1.749, -9.652], [-7.804, -0.921, -9.648], [-0.027, 1.79, -9.658], [-6.228, 1.811, -9.632], [-4.681, -0.863, -9.654], [-3.078, 1.833, -9.652], [-1.528, 4.484, -9.656], [-12.421, 1.786, -7.786], [-10.871, -0.912, -7.764], [-9.312, 1.776, -7.743], [-7.77, -0.901, -7.738], [-0.006, 1.795, -7.747], [-6.204, 1.796, -7.734], [-4.668, -0.888, -7.754], [-3.106, 1.811, -7.748], [-1.552, 4.489, -7.743], [-10.872, 2.675, -7.185], [-12.422, -0.003, -7.19], [-9.326, -0.012, -7.165], [-13.968, 2.689, -7.183], [-3.104, 0.01, -7.178], [-7.768, 2.685, -7.164], [-6.221, 0.001, -7.162], [-4.657, 2.699, -7.16], [-1.549, 2.698, -7.164], [-12.422, -0.0, -5.276], [-9.321, -0.005, -5.262], [-10.872, 2.686, -5.274], [-6.214, 0.0, -5.261], [-7.766, 2.687, -5.261], [-3.108, 0.004, -5.27], [-4.658, 2.694, -5.261], [0.005, -0.001, -5.271], [-1.552, 2.692, -5.261], [0.003, 1.793, -4.69], [-10.874, -0.901, -4.688], [-12.423, 1.79, -4.688], [-7.767, -0.899, -4.683], [-9.321, 1.79, -4.686], [-4.658, 4.487, -4.682], [-6.212, 1.794, -4.683], [-1.551, 4.486, -4.689], [-3.104, 1.796, -4.684], [0.0, 1.793, -2.781], [-10.871, -0.897, -2.781], [-12.424, 1.793, -2.781], [-7.765, -0.897, -2.781], [-9.318, 1.793, -2.781], [-4.659, 4.483, -2.781], [-6.212, 1.793, -2.781], [-1.553, 4.483, -2.781], [-3.106, 1.793, -2.781], [-12.424, 0.0, -2.193], [-9.318, 0.0, -2.193], [-10.871, 2.69, -2.193], [-6.212, 0.0, -2.193], [-7.765, 2.69, -2.193], [-3.106, 0.0, -2.193], [-4.659, 2.69, -2.193], [0.0, 0.0, -2.193], [-1.553, 2.69, -2.193], [-12.424, 0.0, -0.294], [-9.318, 0.0, -0.294], [-10.871, 2.69, -0.294], [-6.212, 0.0, -0.294], [-7.765, 2.69, -0.294], [-3.106, 0.0, -0.294], [-4.659, 2.69, -0.294], [0.0, 0.0, -0.294], [-1.553, 2.69, -0.294], [0.0, 1.793, 0.294], [-10.871, -0.897, 0.294], [-12.424, 1.793, 0.294], [-7.765, -0.897, 0.294], [-9.318, 1.793, 0.294], [-4.659, 4.483, 0.294], [-6.212, 1.793, 0.294], [-1.553, 4.483, 0.294], [-3.106, 1.793, 0.294], [0.0, 1.793, 2.193], [-10.871, -0.897, 2.193], [-12.424, 1.793, 2.193], [-7.765, -0.897, 2.193], [-9.318, 1.793, 2.193], [-4.659, 4.483, 2.193], [-6.212, 1.793, 2.193], [-1.553, 4.483, 2.193], [-3.106, 1.793, 2.193], [-12.424, 0.0, 2.781], [-9.318, 0.0, 2.781], [-10.871, 2.69, 2.781], [-6.212, 0.0, 2.781], [-7.765, 2.69, 2.781], [-3.106, 0.0, 2.781], [-4.659, 2.69, 2.781], [0.0, 0.0, 2.781], [-1.553, 2.69, 2.781], [-12.427, 0.004, 4.687], [-9.312, 0.0, 4.684], [-10.871, 2.692, 4.673], [-6.209, -0.003, 4.693], [-7.758, 2.69, 4.687], [-3.106, -0.005, 4.695], [-4.66, 2.685, 4.688], [-0.001, 0.001, 4.681], [-1.558, 2.689, 4.691], [-0.003, 1.791, 5.264], [-10.868, -0.897, 5.253], [-12.421, 1.803, 5.263], [-7.762, -0.899, 5.274], [-9.319, 1.799, 5.255], [-4.66, 4.473, 5.275], [-6.21, 1.789, 5.275], [-1.545, 4.484, 5.271], [-3.111, 1.789, 5.272], [-10.868, -0.891, 7.145], [-9.325, 1.806, 7.146], [-12.416, 1.813, 7.164], [-0.006, 1.791, 7.169], [-3.114, 1.781, 7.184], [-1.534, 4.486, 7.183], [-4.66, 4.459, 7.19], [-6.21, 1.782, 7.189], [-7.762, -0.902, 7.19], [-12.418, 0.012, 7.705], [-3.102, -0.022, 7.747], [-9.331, 0.023, 7.723], [-1.558, 2.688, 7.742], [-6.206, -0.009, 7.767], [-7.778, 2.668, 7.76], [-10.861, 2.708, 7.767], [-4.663, 2.668, 7.791], [-13.954, -2.681, 7.78], [-12.43, 0.022, 9.578], [-9.328, 0.045, 9.608], [-3.1, -0.052, 9.649], [-1.576, 2.693, 9.648], [-6.214, -0.03, 9.695], [-10.862, 2.741, 9.672], [-7.786, 2.665, 9.664], [-4.655, 2.638, 9.734], [-13.932, -2.659, 9.725], [-7.814, -0.912, 10.097], [-3.078, 1.732, 10.239], [-1.506, 4.48, 10.262], [-4.65, 4.45, 10.282], [-10.884, -0.826, 10.249], [-13.96, -0.823, 10.239], [-12.358, 1.768, 10.301], [-6.254, 1.771, 10.328], [-9.364, 1.801, 10.4], [-11.274, 0.494, 12.366], [-1.971, 0.714, 12.774], [-8.826, -0.774, 12.777], [-9.361, 1.896, 12.886], [-13.961, 0.48, 12.894], [-4.891, -0.793, 13.12], [-11.775, -2.158, 13.137], [-6.642, 1.863, 13.137], [-2.938, -0.422, 14.947], [-9.746, -1.912, 14.932], [-10.628, 0.852, 15.257], [-3.668, 2.296, 15.315], [-0.894, 0.712, 16.273], [-7.814, -0.656, 16.277], [-1.741, 3.387, 16.734], [-8.736, 1.955, 16.753], [-3.896, -0.517, 17.448], [-10.836, -1.891, 17.416], [-6.266, 2.171, 17.868], [-13.275, 0.938, 17.988], [-8.415, 3.596, 18.71], [-1.494, 5.005, 18.721], [-9.32, 0.859, 19.112], [-2.33, 2.256, 19.104], [-13.456, -1.87, 20.063], [-6.375, -0.625, 20.105], [-0.369, 3.474, 20.536], [-7.224, 2.03, 20.428], [-2.586, 4.858, 21.281], [-9.378, 3.453, 21.264], [-4.8, 2.16, 21.717], [-12.049, 0.899, 21.892], [-6.913, 3.604, 22.497], [-0.224, 5.16, 22.405], [-7.85, 0.894, 22.762], [-0.89, 2.447, 23.293]]}}, {"contact_face": "(110)", "contact_strains_percent": [2.5, -2.0], "area_angstrom2": 75.2, "formula": "Al81Bi31N81Ni17", "electron_barrier_eV": 2.05, "hole_barrier_eV": 3.55, "interface_energy_J_per_m2": 2.18, "rough_electron_barrier_at_the_opposite_face_eV": 3.59, "k_mesh": [4, 4, 1], "largest_force_eV_per_angstrom": 0.028, "relaxation_settled": true, "thickest_mixed_layer_angstrom": 0.0, "contact_atoms": 48, "contact_atoms_over_3.6_angstrom_from_the_semiconductors": 32, "structure_from_the_learned_potential": {"lattice_angstrom": [[-1.553, 8.069, 0.0], [-9.318, 0.0, 0.0], [1.37, -2.456, 38.461]], "species": ["Bi", "Bi", "Ni", "Ni", "Bi", "Bi", "Bi", "Bi", "Ni", "Bi", "Ni", "Ni", "N", "N", "N", "N", "N", "N", "N", "N", "N", "Al", "Al", "Al", "Al", "Al", "Al", "Al", "Al", "Al", "N", "N", "N", "N", "N", "N", "N", "N", "N", "Al", "Al", "Al", "Al", "Al", "Al", "Al", "Al", "Al", "N", "N", "N", "N", "N", "N", "N", "N", "N", "Al", "Al", "Al", "Al", "Al", "Al", "Al", "Al", "Al", "N", "N", "N", "N", "N", "N", "N", "N", "N", "Al", "Al", "Al", "Al", "Al", "Al", "Al", "Al", "Al", "N", "N", "N", "N", "N", "N", "N", "N", "N", "Al", "Al", "Al", "Al", "Al", "Al", "Al", "Al", "Al", "N", "N", "N", "N", "N", "N", "N", "N", "N", "Al", "Al", "Al", "Al", "Al", "Al", "Al", "Al", "Al", "N", "N", "N", "N", "N", "N", "N", "N", "N", "Al", "Al", "Al", "Al", "Al", "Al", "Al", "Al", "Al", "N", "N", "N", "N", "N", "N", "N", "N", "N", "Al", "Al", "Al", "Al", "Al", "Al", "Al", "Al", "Al", "N", "N", "N", "N", "N", "N", "N", "N", "N", "Al", "Al", "Al", "Al", "Al", "Al", "Al", "Al", "Al", "Bi", "Bi", "Ni", "Ni", "Bi", "Bi", "Bi", "Bi", "Ni", "Ni", "Bi", "Bi", "Bi", "Bi", "Ni", "Ni", "Bi", "Bi", "Bi", "Bi", "Ni", "Ni", "Bi", "Bi", "Bi", "Bi", "Ni", "Ni", "Bi", "Bi", "Bi", "Bi", "Ni", "Ni", "Bi", "Bi"], "cartesian_positions_angstrom": [[-8.494, 1.85, -14.56], [-4.505, 6.28, -14.296], [-7.155, 5.49, -14.213], [-1.655, 0.809, -14.047], [-1.94, 2.973, -12.576], [-7.282, 7.831, -12.563], [-1.699, 7.354, -12.48], [-5.046, 3.144, -12.446], [-4.553, 7.806, -12.15], [-8.399, 4.284, -12.218], [-3.434, 5.353, -12.106], [-6.063, 5.539, -12.037], [-1.586, 2.69, -10.289], [-1.548, 8.035, -10.276], [-6.205, -0.005, -10.262], [-7.795, 2.762, -10.247], [-4.664, 8.065, -10.25], [-3.092, 5.361, -10.214], [-9.253, 5.329, -10.219], [-4.703, 2.704, -10.224], [-6.198, 5.388, -10.122], [-9.318, 1.794, -9.758], [-3.133, 1.777, -9.71], [-6.268, 1.802, -9.708], [-9.292, 7.141, -9.707], [-1.533, 4.484, -9.679], [-3.125, 7.162, -9.669], [-6.199, 7.185, -9.638], [-4.646, 4.497, -9.619], [-7.719, 4.486, -9.506], [-9.326, 1.786, -7.823], [-3.115, 1.794, -7.797], [-9.317, 7.165, -7.794], [-6.227, 1.788, -7.79], [-1.543, 4.48, -7.775], [-3.106, 7.17, -7.767], [-6.211, 7.184, -7.738], [-4.651, 4.481, -7.728], [-7.753, 4.484, -7.661], [-1.556, 2.682, -7.197], [-9.317, 0.001, -7.198], [-4.668, 2.681, -7.18], [-6.219, 0.001, -7.178], [-3.101, 0.008, -7.173], [-3.095, 5.376, -7.167], [-7.777, 2.669, -7.168], [-9.323, 5.384, -7.155], [-6.193, 5.393, -7.134], [-7.769, 8.069, -5.276], [-7.771, 2.679, -5.27], [-9.325, 5.383, -5.263], [-4.656, 8.072, -5.273], [-4.662, 2.682, -5.277], [-6.204, 5.383, -5.247], [0.001, -0.001, -5.29], [-1.552, 2.686, -5.289], [-3.1, 5.379, -5.269], [-9.32, 7.175, -4.679], [-9.322, 1.788, -4.682], [-1.553, 4.478, -4.68], [-6.212, 7.178, -4.679], [-6.216, 1.79, -4.68], [-7.765, 4.481, -4.686], [-3.104, 7.173, -4.684], [-3.105, 1.794, -4.683], [-4.654, 4.478, -4.68], [-9.318, 7.173, -2.781], [-9.318, 1.793, -2.781], [-1.553, 4.483, -2.781], [-6.212, 7.173, -2.781], [-6.212, 1.793, -2.781], [-7.765, 4.483, -2.781], [-3.106, 7.173, -2.781], [-3.106, 1.793, -2.781], [-4.659, 4.483, -2.781], [-7.765, 8.069, -2.193], [-7.765, 2.69, -2.193], [-9.318, 5.38, -2.193], [-4.659, 8.069, -2.193], [-4.659, 2.69, -2.193], [-6.212, 5.38, -2.193], [0.0, 0.0, -2.193], [-1.553, 2.69, -2.193], [-3.106, 5.38, -2.193], [-7.765, 8.069, -0.294], [-7.765, 2.69, -0.294], [-9.318, 5.38, -0.294], [-4.659, 8.069, -0.294], [-4.659, 2.69, -0.294], [-6.212, 5.38, -0.294], [0.0, 0.0, -0.294], [-1.553, 2.69, -0.294], [-3.106, 5.38, -0.294], [-9.318, 7.173, 0.294], [-9.318, 1.793, 0.294], [-1.553, 4.483, 0.294], [-6.212, 7.173, 0.294], [-6.212, 1.793, 0.294], [-7.765, 4.483, 0.294], [-3.106, 7.173, 0.294], [-3.106, 1.793, 0.294], [-4.659, 4.483, 0.294], [-9.318, 7.173, 2.193], [-9.318, 1.793, 2.193], [-1.553, 4.483, 2.193], [-6.212, 7.173, 2.193], [-6.212, 1.793, 2.193], [-7.765, 4.483, 2.193], [-3.106, 7.173, 2.193], [-3.106, 1.793, 2.193], [-4.659, 4.483, 2.193], [-7.765, 8.069, 2.781], [-7.765, 2.69, 2.781], [-9.318, 5.38, 2.781], [-4.659, 8.069, 2.781], [-4.659, 2.69, 2.781], [-6.212, 5.38, 2.781], [0.0, 0.0, 2.781], [-1.553, 2.69, 2.781], [-3.106, 5.38, 2.781], [-7.763, 8.066, 4.696], [-7.768, 2.688, 4.69], [-9.32, 5.382, 4.686], [-4.658, 8.068, 4.692], [-4.658, 2.692, 4.697], [-6.21, 5.382, 4.7], [0.0, -0.002, 4.702], [-1.552, 2.69, 4.695], [-3.108, 5.382, 4.692], [-9.315, 7.169, 5.264], [-9.318, 1.793, 5.263], [-1.554, 4.488, 5.254], [-6.208, 7.177, 5.266], [-6.214, 1.793, 5.25], [-7.771, 4.484, 5.246], [-3.109, 7.172, 5.264], [-3.104, 1.79, 5.255], [-4.656, 4.486, 5.262], [-7.775, 4.484, 7.151], [-1.556, 4.494, 7.165], [-6.215, 1.794, 7.165], [-3.103, 1.786, 7.173], [-4.656, 4.488, 7.197], [-9.309, 7.166, 7.194], [-3.109, 7.173, 7.191], [-6.203, 7.182, 7.202], [-9.319, 1.793, 7.195], [-6.236, 5.374, 7.704], [-1.565, 2.709, 7.718], [-1.551, 8.058, 7.72], [-7.756, 2.706, 7.721], [-4.658, 2.676, 7.705], [-6.21, 0.013, 7.732], [-9.319, 5.363, 7.752], [-3.091, 5.385, 7.75], [-3.093, 0.008, 7.764], [-6.254, 5.357, 9.629], [-1.561, 2.717, 9.624], [-7.763, 2.706, 9.637], [-4.66, 2.681, 9.622], [-9.321, 5.364, 9.67], [-10.857, 8.054, 9.658], [-6.195, 0.023, 9.679], [-3.108, 5.382, 9.696], [-3.092, 0.018, 9.732], [-9.326, 1.801, 10.058], [-4.678, 4.475, 10.055], [-6.21, 7.156, 10.169], [-9.296, 7.154, 10.173], [-3.097, 1.846, 10.263], [-6.215, 1.83, 10.257], [-3.082, 7.176, 10.313], [-7.799, 4.467, 10.366], [-1.548, 4.482, 10.364], [-5.784, 5.848, 12.751], [-9.376, 2.171, 12.819], [-8.007, 4.471, 12.918], [-1.167, 4.697, 12.829], [-3.071, 2.884, 12.965], [-8.918, 7.006, 13.033], [-6.26, 2.485, 13.034], [-2.765, 6.836, 13.14], [-1.604, 1.034, 14.647], [-7.177, 5.913, 14.97], [-4.248, 0.261, 15.112], [-9.494, 4.55, 15.339], [-8.673, 1.391, 16.27], [-4.947, 5.248, 16.277], [-3.798, 7.768, 16.727], [-7.476, 3.985, 16.816], [-2.348, 2.341, 16.968], [-7.87, 6.645, 17.415], [-5.731, 2.433, 18.112], [-1.876, 6.437, 17.933], [-6.122, 5.02, 18.732], [-0.694, 0.947, 18.573], [-8.804, 3.565, 19.068], [-4.948, 7.6, 19.054], [-7.866, 0.48, 20.129], [-3.821, 4.574, 20.024], [-2.684, 7.137, 20.443], [-6.678, 3.138, 20.601], [-1.654, 1.633, 21.074], [-6.939, 5.7, 21.258], [-5.024, 1.662, 22.079], [-10.31, 5.556, 21.918], [-4.991, 4.347, 22.321], [-10.711, 8.189, 22.417], [-8.057, 2.638, 22.885], [-3.944, 6.953, 22.873]]}, "structure_relaxed_in_r2scan": {"lattice_angstrom": [[-1.553, 8.069, 0.0], [-9.318, 0.0, 0.0], [1.402, -2.571, 38.347]], "species": ["Bi", "Bi", "Ni", "Ni", "Bi", "Bi", "Bi", "Bi", "Ni", "Bi", "Ni", "Ni", "N", "N", "N", "N", "N", "N", "N", "N", "N", "Al", "Al", "Al", "Al", "Al", "Al", "Al", "Al", "Al", "N", "N", "N", "N", "N", "N", "N", "N", "N", "Al", "Al", "Al", "Al", "Al", "Al", "Al", "Al", "Al", "N", "N", "N", "N", "N", "N", "N", "N", "N", "Al", "Al", "Al", "Al", "Al", "Al", "Al", "Al", "Al", "N", "N", "N", "N", "N", "N", "N", "N", "N", "Al", "Al", "Al", "Al", "Al", "Al", "Al", "Al", "Al", "N", "N", "N", "N", "N", "N", "N", "N", "N", "Al", "Al", "Al", "Al", "Al", "Al", "Al", "Al", "Al", "N", "N", "N", "N", "N", "N", "N", "N", "N", "Al", "Al", "Al", "Al", "Al", "Al", "Al", "Al", "Al", "N", "N", "N", "N", "N", "N", "N", "N", "N", "Al", "Al", "Al", "Al", "Al", "Al", "Al", "Al", "Al", "N", "N", "N", "N", "N", "N", "N", "N", "N", "Al", "Al", "Al", "Al", "Al", "Al", "Al", "Al", "Al", "N", "N", "N", "N", "N", "N", "N", "N", "N", "Al", "Al", "Al", "Al", "Al", "Al", "Al", "Al", "Al", "Bi", "Bi", "Ni", "Ni", "Bi", "Bi", "Bi", "Bi", "Ni", "Ni", "Bi", "Bi", "Bi", "Bi", "Ni", "Ni", "Bi", "Bi", "Bi", "Bi", "Ni", "Ni", "Bi", "Bi", "Bi", "Bi", "Ni", "Ni", "Bi", "Bi", "Bi", "Bi", "Ni", "Ni", "Bi", "Bi"], "cartesian_positions_angstrom": [[-8.491, 1.902, -14.495], [-4.558, 6.256, -14.274], [-7.184, 5.566, -14.23], [-1.608, 0.894, -14.004], [-1.929, 3.054, -12.575], [-7.315, 7.872, -12.545], [-1.712, 7.386, -12.479], [-5.024, 3.132, -12.436], [-4.593, 7.814, -12.166], [-8.346, 4.308, -12.225], [-3.44, 5.379, -12.076], [-6.045, 5.552, -12.025], [-1.586, 2.702, -10.29], [-1.545, 8.036, -10.267], [-6.196, -0.001, -10.251], [-7.79, 2.76, -10.203], [-4.656, 8.072, -10.234], [-3.095, 5.37, -10.172], [-9.25, 5.327, -10.194], [-4.699, 2.713, -10.214], [-6.204, 5.39, -10.082], [-9.321, 1.799, -9.758], [-3.128, 1.785, -9.711], [-6.264, 1.807, -9.697], [-9.289, 7.141, -9.707], [-1.532, 4.489, -9.671], [-3.123, 7.169, -9.666], [-6.19, 7.186, -9.64], [-4.65, 4.505, -9.609], [-7.72, 4.487, -9.494], [-9.332, 1.784, -7.808], [-3.114, 1.799, -7.787], [-9.315, 7.17, -7.782], [-6.223, 1.787, -7.773], [-1.543, 4.48, -7.757], [-3.106, 7.173, -7.754], [-6.209, 7.186, -7.728], [-4.651, 4.478, -7.711], [-7.754, 4.486, -7.642], [-1.556, 2.684, -7.194], [-9.318, 0.001, -7.196], [-4.666, 2.681, -7.175], [-6.215, 0.001, -7.176], [-3.101, 0.011, -7.176], [-3.095, 5.378, -7.17], [-7.779, 2.669, -7.174], [-9.324, 5.387, -7.156], [-6.193, 5.394, -7.137], [-7.769, 8.068, -5.268], [-7.771, 2.678, -5.265], [-9.324, 5.386, -5.256], [-4.655, 8.074, -5.268], [-4.662, 2.682, -5.267], [-6.204, 5.385, -5.242], [0.002, 0.001, -5.282], [-1.553, 2.688, -5.28], [-3.101, 5.38, -5.264], [-9.32, 7.176, -4.683], [-9.322, 1.789, -4.686], [-1.553, 4.481, -4.685], [-6.21, 7.179, -4.684], [-6.215, 1.79, -4.684], [-7.765, 4.481, -4.694], [-3.103, 7.174, -4.69], [-3.105, 1.794, -4.686], [-4.654, 4.48, -4.686], [-9.318, 7.173, -2.781], [-9.318, 1.793, -2.781], [-1.553, 4.483, -2.781], [-6.212, 7.173, -2.781], [-6.212, 1.793, -2.781], [-7.765, 4.483, -2.781], [-3.106, 7.173, -2.781], [-3.106, 1.793, -2.781], [-4.659, 4.483, -2.781], [-7.765, 8.069, -2.193], [-7.765, 2.69, -2.193], [-9.318, 5.38, -2.193], [-4.659, 8.069, -2.193], [-4.659, 2.69, -2.193], [-6.212, 5.38, -2.193], [0.0, 0.0, -2.193], [-1.553, 2.69, -2.193], [-3.106, 5.38, -2.193], [-7.765, 8.069, -0.294], [-7.765, 2.69, -0.294], [-9.318, 5.38, -0.294], [-4.659, 8.069, -0.294], [-4.659, 2.69, -0.294], [-6.212, 5.38, -0.294], [0.0, 0.0, -0.294], [-1.553, 2.69, -0.294], [-3.106, 5.38, -0.294], [-9.318, 7.173, 0.294], [-9.318, 1.793, 0.294], [-1.553, 4.483, 0.294], [-6.212, 7.173, 0.294], [-6.212, 1.793, 0.294], [-7.765, 4.483, 0.294], [-3.106, 7.173, 0.294], [-3.106, 1.793, 0.294], [-4.659, 4.483, 0.294], [-9.318, 7.173, 2.193], [-9.318, 1.793, 2.193], [-1.553, 4.483, 2.193], [-6.212, 7.173, 2.193], [-6.212, 1.793, 2.193], [-7.765, 4.483, 2.193], [-3.106, 7.173, 2.193], [-3.106, 1.793, 2.193], [-4.659, 4.483, 2.193], [-7.765, 8.069, 2.781], [-7.765, 2.69, 2.781], [-9.318, 5.38, 2.781], [-4.659, 8.069, 2.781], [-4.659, 2.69, 2.781], [-6.212, 5.38, 2.781], [0.0, 0.0, 2.781], [-1.553, 2.69, 2.781], [-3.106, 5.38, 2.781], [-7.761, 8.068, 4.688], [-7.767, 2.688, 4.683], [-9.32, 5.384, 4.68], [-4.656, 8.07, 4.686], [-4.658, 2.693, 4.689], [-6.209, 5.384, 4.692], [0.0, -0.001, 4.693], [-1.553, 2.691, 4.69], [-3.108, 5.385, 4.687], [-9.313, 7.173, 5.269], [-9.318, 1.793, 5.27], [-1.555, 4.49, 5.262], [-6.205, 7.179, 5.274], [-6.213, 1.793, 5.26], [-7.769, 4.484, 5.252], [-3.108, 7.175, 5.275], [-3.106, 1.79, 5.267], [-4.655, 4.486, 5.271], [-7.773, 4.483, 7.143], [-1.558, 4.497, 7.161], [-6.214, 1.794, 7.162], [-3.109, 1.787, 7.173], [-4.653, 4.487, 7.188], [-9.305, 7.173, 7.179], [-3.108, 7.178, 7.19], [-6.198, 7.183, 7.19], [-9.32, 1.792, 7.183], [-6.233, 5.376, 7.726], [-1.566, 2.709, 7.736], [-1.546, 8.059, 7.75], [-7.759, 2.704, 7.741], [-4.662, 2.681, 7.738], [-6.202, 0.009, 7.758], [-9.316, 5.37, 7.757], [-3.094, 5.389, 7.774], [-3.094, 0.01, 7.799], [-6.248, 5.36, 9.618], [-1.567, 2.717, 9.621], [-7.766, 2.7, 9.638], [-4.673, 2.69, 9.644], [-9.318, 5.371, 9.649], [-10.846, 8.052, 9.667], [-6.182, 0.014, 9.679], [-3.108, 5.391, 9.704], [-3.091, 0.028, 9.75], [-9.332, 1.803, 10.102], [-4.678, 4.487, 10.112], [-6.201, 7.145, 10.241], [-9.281, 7.149, 10.221], [-3.102, 1.86, 10.304], [-6.227, 1.815, 10.279], [-3.074, 7.184, 10.351], [-7.801, 4.47, 10.37], [-1.536, 4.487, 10.362], [-5.738, 5.735, 12.728], [-9.426, 2.11, 12.806], [-8.002, 4.428, 12.85], [-1.153, 4.677, 12.758], [-3.16, 2.97, 12.982], [-8.903, 7.011, 13.026], [-6.336, 2.303, 13.082], [-2.739, 6.879, 13.216], [-1.69, 1.15, 14.65], [-7.166, 5.859, 14.908], [-4.255, 0.253, 15.093], [-9.489, 4.515, 15.301], [-8.727, 1.355, 16.265], [-4.945, 5.277, 16.277], [-3.76, 7.835, 16.681], [-7.431, 3.95, 16.737], [-2.395, 2.402, 16.99], [-7.871, 6.632, 17.37], [-5.669, 2.362, 18.068], [-1.828, 6.434, 17.879], [-6.185, 4.932, 18.684], [-0.763, 0.961, 18.582], [-8.813, 3.52, 18.987], [-4.924, 7.608, 19.01], [-7.896, 0.458, 20.125], [-3.818, 4.604, 19.929], [-2.644, 7.165, 20.386], [-6.652, 3.104, 20.532], [-1.731, 1.619, 21.089], [-6.999, 5.674, 21.147], [-5.025, 1.612, 21.988], [-10.304, 5.528, 21.833], [-5.0, 4.33, 22.203], [-10.742, 8.175, 22.422], [-8.079, 2.612, 22.833], [-3.895, 6.846, 22.85]]}}], "run_times": ["structure search with the learned potential PET-MAD, 4 runs (193 to 212 atoms): 707 to 1,168 s each on 16 vCPUs (AMD EPYC, Intel Xeon).", "r²SCAN relaxation in our DFT code, 4 runs (193 to 212 atoms): 389 to 1,116 s each on 16 vCPUs (Intel Xeon).", "r²SCAN single point in our DFT code (193 atoms): 1,032 s on 16 vCPUs (AMD EPYC).", "r²SCAN single point in our DFT code, 3 runs (210 to 212 atoms): 288 to 533 s each on 16 vCPUs (Intel Xeon)."]}